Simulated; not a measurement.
{"formula": "Gd5O4(SeO3)2Br3", "space_group": "C2/m", "property": "orbital make-up of the electronic states", "method": {"name": "r²SCAN, with Löwdin's projections of the states", "program": "our DFT code", "known_error": "In our tests on 61 crystals, our DFT code and VASP agreed within 0.05 eV on a centre and 1 point on a share nine times in ten, but another choice of orbitals often changes a share by 10 to 60% of itself, and typically moves a centre by 0.1 eV, or by 0.3 for an early metal's d and 0.7 for a metal's p."}, "notes": ["Our DFT code projects the states on free atoms' orbitals, made orthogonal by Löwdin's method, and our own script averages over energy, so counts and shares are approximate.", "A shell's centre is the mean energy of the middle 80% of its filled states, over all its element's atoms, and its marks are the means around their 10% and 90% points. Its count includes its share of the bonds, so a formally empty shell has one too.", "What a shell has below the lowest energy that is counted, as in the 2s bands of N, O and F, is left out, so its count can be short.", "r²SCAN puts Gd's filled 4f states about 3 eV too high, and its empty ones too low.", "Energies are from the valence-band top, and states are counted down to −12 eV. A shell may have gaps between its marks, so its centre is a mean and needn't be a level. Weight in a distant band can pull a mark far out, and the centre too.", "The shares of the highest filled and the lowest empty state are means over any states that are degenerate with them. Those within 0.3 eV can differ, since a flatter band nearby can outweigh that state.", "The rest of the states lies in shells that aren't named, such as most elements' outer s, or in no orbital, as between the atoms. Most metals' empty p shells aren't projected on, so their neighbours' counts and shares take in part of that weight.", "The d shell of Gd is wide enough to take in part of the neighbours' states, so its weight in the filled states can be too high.", "These states are calculated without spin–orbit coupling, which would split Br 4p, Gd 4f and Se 4p.", "The remaining notes are on the crystal's structure and ground state.", "The gap in r²SCAN is typically 20 to 30% too narrow, by our tests.", "r²SCAN can choose the wrong magnetic order, or give one to a crystal that really has none."], "caution": "The crystal's structure or ground state is in some doubt; see the notes after the results.", "structure": {"cell": {"a": 12.444, "b": 5.506, "c": 10.126, "beta": 91.77}, "sites": [["Gd", "2a", 0, 0, 0], ["Gd", "4i", 0.2912, 0, 0.1014], ["Gd", "4i", 0.3925, 0, 0.7696], ["Se", "4i", 0.0835, 0, 0.6958], ["Br", "2d", 0, 0.5, 0.5], ["Br", "4i", 0.1796, 0, 0.3623], ["O", "4i", 0.2136, 0, 0.7403], ["O", "8j", 0.0466, 0.2363, 0.7998], ["O", "8j", 0.1463, 0.2533, 0.0579]], "relaxed_in": "r²SCAN", "starting_structure": "a calculated one from the Open Quantum Materials Database"}, "values": {"filled_shells": {"Gd 5d": {"electrons_per_atom": 1.2, "centre_eV": -2.49, "lower_mark_eV": -5.0, "upper_mark_eV": -1.0}, "Gd 4f": {"electrons_per_atom": 7.1, "centre_eV": -2.67, "lower_mark_eV": -3.0, "upper_mark_eV": -2.0}, "Se 4p": {"electrons_per_atom": 2.1, "centre_eV": -5.41, "lower_mark_eV": -6.5, "upper_mark_eV": -1.8}, "Br 4p": {"electrons_per_atom": 5.5, "centre_eV": -0.93, "lower_mark_eV": -2.4, "upper_mark_eV": -0.1}, "O 2p": {"electrons_per_atom": 4.8, "centre_eV": -2.55, "lower_mark_eV": -5.8, "upper_mark_eV": -0.7}}, "shares_within_0.3_eV_of_the_valence_band_top_percent": {"Br 4p": 71, "O 2p": 23, "Gd 4f": 2, "Gd 5d": 2, "the rest": 2}, "shares_within_0.3_eV_of_the_conduction_band_bottom_percent": {"Gd 4f": 55, "Se 4p": 17, "Gd 5d": 14, "O 2p": 6, "Br 4p": 1, "the rest": 7}, "shares_of_the_highest_filled_state_percent": {"Br 4p": 86, "O 2p": 10, "Gd 4f": 1, "Gd 5d": 1, "the rest": 2}, "shares_of_the_lowest_empty_state_percent": {"Gd 4f": 42, "Gd 5d": 29, "Se 4p": 15, "O 2p": 6, "the rest": 8}}, "ground_state": {"method": "r²SCAN", "program": "our DFT code", "energy_above_hull_meV_per_atom": 0, "magnetic_order": "antiferromagnetic", "kind_of_order_is_decided_in_this_method": false}, "notes_on_the_results": {"notes": ["The remaining notes are on the crystal's structure and ground state.", "The magnetic order is undecided, since the lowest states are too close to rank with confidence."]}, "run_times": {"this_property": ["Our DFT code, r²SCAN single point with density of states (40 atoms, 5×5×5 k-mesh, 11×11×11 k-mesh for the density of states, spin-polarised): 14 min on 16 vCPUs (AMD EPYC)."]}}